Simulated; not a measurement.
{"formula": "AgIn5Te8", "space_group": "C2", "property": "electric field gradients and quadrupole couplings", "method": {"name": "r²SCAN+rVV10", "program": "dft", "known_error": "In our tests on 74 crystals, 83 quadrupole couplings of various elements lay typically 10% from the measured ones, and within 25% four times in five, though small ones can be far off."}, "notes": ["The gradients are for atoms at rest. Vzz is the tensor's principal value of largest size. A coupling is the size of eQVzz/h, for the isotope's tabulated quadrupole moment Q (Stone, IAEA, INDC(NDS)-0833, 2021). A site's number counts its element's sites in the structure's order.", "Spin–orbit coupling is left out, which can move the gradients at and beside In and Te. In our tests it moved some heavy elements' by next to nothing, and Bi's in Bi₂Se₃ by over half.", "The remaining notes are on the crystal's structure and ground state.", "r²SCAN+rVV10 puts Cu's and Ag's filled d levels too high, so such a compound's gap is typically 0.6 to 1.1 eV too narrow, and can close.", "With spin–orbit coupling a gap in r²SCAN+rVV10 is usually too narrow, so it needn't be nearer the real one than the gap without."], "caution": "Some of these results are doubtful; see the notes after them.", "structure": {"cell": {"a": 8.858, "b": 12.461, "c": 8.863, "beta": 90.23}, "sites": [["Ag", "2a", 0, 0, 0], ["In", "2a", 0, 0.4843, 0], ["In", "2b", 0, 0.0081, 0.5], ["In", "2b", 0, 0.4939, 0.5], ["In", "4c", 0.2369, 0.2458, 0.2454], ["Te", "4c", 0.0185, 0.6318, 0.2478], ["Te", "4c", 0.0333, 0.1346, 0.7537], ["Te", "4c", 0.2425, 0.8598, 0.0234], ["Te", "4c", 0.2445, 0.8602, 0.4747]], "relaxed_in": "r²SCAN+rVV10", "starting_structure": "a calculated one from the Materials Project"}, "values": {"sites": {"Ag": {"Vzz_1e21_V_per_m2": 1.18, "asymmetry": 0.12}, "In1": {"Vzz_1e21_V_per_m2": 6.99, "asymmetry": 0.93, "Vzz_axis": "along c", "isotope": "115In", "quadrupole_coupling_size_MHz": 130, "highest_NQR_line_MHz": 20.1}, "In2": {"Vzz_1e21_V_per_m2": 6.96, "asymmetry": 0.86, "Vzz_axis": "at 88° to its shortest bond (to Te)", "isotope": "115In", "quadrupole_coupling_size_MHz": 130, "highest_NQR_line_MHz": 20.3}, "In3": {"Vzz_1e21_V_per_m2": 0.81, "asymmetry": 0.48, "Vzz_axis": "at 78° to its shortest bond (to Te)", "isotope": "115In", "quadrupole_coupling_size_MHz": 15.2, "highest_NQR_line_MHz": 2.48}, "In4": {"Vzz_1e21_V_per_m2": 6.59, "asymmetry": 0.96, "Vzz_axis": "at 90° to its shortest bond (to Te)", "isotope": "115In", "quadrupole_coupling_size_MHz": 123, "highest_NQR_line_MHz": 18.9}, "Te1": {"Vzz_1e21_V_per_m2": -22.8, "asymmetry": 0.21}, "Te2": {"Vzz_1e21_V_per_m2": -34.6, "asymmetry": 0.45}, "Te3": {"Vzz_1e21_V_per_m2": -37.1, "asymmetry": 0.39}, "Te4": {"Vzz_1e21_V_per_m2": -22.9, "asymmetry": 0.28}}}, "ground_state": {"method": "r²SCAN+rVV10", "program": "dft", "energy_above_hull_meV_per_atom": 0, "magnetic_order": "none"}, "notes_on_the_results": {"notes": ["By Löwdin's projections, In1's p orbital along the axis of Vzz holds 0.54 electrons, and the two across it 0.59 each on average; In2's p orbital along the axis of Vzz holds 0.55 electrons, and the two across it 0.60 each on average; In4's p orbital along the axis of Vzz holds 0.55 electrons, and the two across it 0.59 each on average. These counts move charge from anions to cations, so they compare only between sites with like neighbours, and to about 0.03 electron. In our tests an imbalance of under 0.2 electron followed the gradient poorly.", "Where the asymmetry is near 1, Vzz's sign and axis say little."]}, "run_times": {"this_property": ["r²SCAN+rVV10 single point with electric field gradients (14 atoms, 72 k-points): 22 s on 16 vCPUs (AMD EPYC).", "r²SCAN+rVV10 single point (14 atoms, 72 k-points): 23 s on 16 vCPUs (AMD EPYC).", "Together these used 12 vCPU-minutes."]}}